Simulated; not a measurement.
{"formula": "Mg2TaN3", "space_group": "Cmc2_1", "property": "electric field gradients and quadrupole couplings", "method": {"name": "r²SCAN", "program": "dft", "known_error": "In our tests on 74 crystals, 83 quadrupole couplings of various elements lay typically 10% from the measured ones, and within 25% four times in five, though small ones can be far off."}, "notes": ["The gradients are for atoms at rest. Vzz is the tensor's principal value of largest size. A coupling is the size of eQVzz/h, for the isotope's tabulated quadrupole moment Q (Stone, IAEA, INDC(NDS)-0833, 2021). A site's number counts its element's sites in the structure's order.", "Spin–orbit coupling is left out, which can move the gradients at and beside Ta. In our tests it moved some heavy elements' by next to nothing, and Bi's in Bi₂Se₃ by over half.", "The remaining notes are on the crystal's structure and ground state.", "The gap in r²SCAN is typically 20 to 30% too narrow, by our tests."], "caution": "Some of these results are doubtful; see the notes after them.", "structure": {"cell": {"a": 10.123, "b": 5.94, "c": 5.259}, "sites": [["Mg", "8b", 0.1696, 0.1612, 0], ["Ta", "4a", 0, 0.3321, 0.4995], ["N", "4a", 0, 0.3498, 0.876], ["N", "8b", 0.1557, 0.176, 0.3994]], "relaxed_in": "r²SCAN", "starting_structure": "a calculated one from the Materials Project"}, "values": {"sites": {"Mg": {"Vzz_1e21_V_per_m2": -0.91, "asymmetry": 0.91, "isotope": "25Mg", "quadrupole_coupling_size_MHz": 4.39, "highest_NQR_line_MHz": 1.18}, "Ta": {"Vzz_1e21_V_per_m2": 13.6, "asymmetry": 0.93, "isotope": "181Ta", "quadrupole_coupling_size_MHz": 1041, "highest_NQR_line_MHz": 202}, "N1": {"Vzz_1e21_V_per_m2": 0.66, "asymmetry": 0.12, "Vzz_axis": "at 56° to its shortest bond (to Ta)", "isotope": "14N", "quadrupole_coupling_size_MHz": 0.327, "highest_NQR_line_MHz": 0.256}, "N2": {"Vzz_1e21_V_per_m2": -1.76, "asymmetry": 0.42, "Vzz_axis": "towards a neighbouring Ta", "isotope": "14N", "quadrupole_coupling_size_MHz": 0.869, "highest_NQR_line_MHz": 0.742}}}, "ground_state": {"method": "r²SCAN", "program": "dft", "energy_above_hull_meV_per_atom": 53, "magnetic_order": "none"}, "notes_on_the_results": {"notes": ["By Löwdin's projections, N1's p orbital along the axis of Vzz holds 1.50 electrons, and the two across it 1.51 each on average; N2's p orbital along the axis of Vzz holds 1.55 electrons, and the two across it 1.56 each on average. These counts move charge from anions to cations, so they compare only between sites with like neighbours, and to about 0.03 electron. In our tests an imbalance of under 0.2 electron followed the gradient poorly.", "Where the asymmetry is near 1, Vzz's sign and axis say little.", "The remaining notes are on the crystal's structure and ground state.", "The crystal lies 53 meV per atom above another structure of this formula, one built by analogy with a form of Mg₂NbN₃, in space group C2/m."]}, "run_times": {"this_property": ["r²SCAN single point with electric field gradients (12 atoms, 240 k-points): 14 s on 4 vCPUs (AMD EPYC).", "r²SCAN single point (12 atoms, 240 k-points): 19 s on 4 vCPUs (AMD EPYC).", "Together these used 2.2 vCPU-minutes."]}}